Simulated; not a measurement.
{"material": "amorphous As₃₀Se₅₉Te₁₁", "family": "selector and phase-change alloys", "design": {"base": "Se", "second": "Te", "second_percent": 11, "third": "As", "third_percent": 30, "fourth": null, "fourth_percent": 0}, "nominal_atomic_percent": {"As": 30.0, "Se": 59.0, "Te": 11.0}, "method": "One cell of this glass, which learned potentials quenched from the melt and DFT then relaxed. One cell's values scatter about the glass's. The melts were cooled under a load, which was chosen to bring six trial glasses near their measured densities. So fast a quench leaves more disorder than a real glass has, and the composition may really crystallise or unmix. VASP then calculated the cells in r²SCAN+rVV10 at one k-point, without spin. A cell counts as relaxed if no force is over 0.15 eV/Å. A learned potential proposes how the ions follow a strain or a field, and directions in which it slides are pinned. That can leave one cell's modulus a fifth too high. The moduli are Voigt's averages, an upper bound. Neighbours are counted within 0.4 Å of the sum of their covalent radii but not across four-membered rings, and their means are over the atoms. The mean bond length averages each kind of bond's median. The formation energy is from the elements' crystals and molecules, whose runs had their own cutoff and k-meshes, with no correction. The electrons' responses are plain r²SCAN's. The spectrum is of independent electrons on a finer mesh, with the empty bands raised by HSE06's shift. Tauc's line is fitted where α is 100,000 to 400,000 per cm. The index is at 1550 nm, from that spectrum alone. The index leaves out the defects' absorption, below the Tauc gap or under 0.25 eV in r²SCAN. A nearly gapless cell's index can be a fifth from the others'.", "check_against_measurements": {"summary": "Against measurements on chalcogenide films and glasses, this method's mean error, and its root-mean-square error in a change, were: density 3% low and 4% (32 cases, and 1 with no value); Young's modulus 14% low and 20% (32 cases); index 7% high and 11% (18 cases); dielectric constant κ 4% high and 24% (8 cases, and 2 with no value); Tauc gap 22% low and 29% (27 cases). Over amorphous materials of all sorts, they were 1% high and 2% for 50 bond lengths, and 1% high and 13% for 53 coordination numbers. Between like materials the Tauc gap did no better than predicting no change. There were too few cases to judge dielectric constant κ. No formation energy or thermal conductivity was compared.", "properties": {"density": {"bar": "met", "least_change_taken_as_resolved": "10%"}, "Young's modulus": {"bar": "missed, with an error in a change of 20%, against a bar of 13% and 44% for predicting no change", "least_change_taken_as_resolved": "22%"}, "refractive index": {"bar": "missed, with an error in a change of 11%, against a bar of 3.5% and 22% for predicting no change", "least_change_taken_as_resolved": "13%"}, "mean bond length": {"bar": "missed, with an error in a change of 2.7% among films, against a bar of 2% and 22% for predicting no change", "least_change_taken_as_resolved": "4%"}, "mean coordination number": {"bar": "missed, with an error in a change of 13% (15% among films), against a bar of 10% and 69% for predicting no change", "least_change_taken_as_resolved": "17%"}}, "failed": {"Tauc gap, between like materials": "an error in a change of 29%, against a bar of 9% and 24% for predicting no change"}}, "atoms_in_the_cell": {"As": 30, "Se": 59, "Te": 11}, "density_g_per_cm3": 4.501, "youngs_modulus_gpa": 16.196, "mean_coordination": 2.32, "mean_bond_length_angstrom": 2.459, "formation_energy_ev_per_atom": -0.008, "static_dielectric_constant": 12.499, "refractive_index": 2.975, "tauc_gap_ev": 1.404, "bulk_modulus_gpa": 13.016, "shear_modulus_gpa": 6.265, "electronic_dielectric_constant": 8.346, "hse06_gap_between_levels_at_gamma_ev": 1.65, "failures": [], "structure_from_the_learned_potential": {"cubic_cell_side_angstrom": 14.468, "positions_angstrom": {"As": [[4.915, 12.272, 1.99], [8.524, 8.295, 0.361], [4.093, 13.97, 13.592], [8.927, 1.347, 1.467], [7.662, 11.913, 10.751], [3.583, 4.627, 5.323], [1.35, 4.919, 2.461], [10.794, 10.795, 13.639], [13.113, 2.077, 8.882], [6.474, 4.103, 8.159], [4.508, 9.048, 9.097], [7.984, 7.454, 8.202], [11.591, 0.048, 6.358], [1.977, 0.882, 11.462], [4.172, 0.84, 5.781], [9.959, 5.776, 2.309], [5.026, 9.943, 4.728], [0.236, 9.431, 13.477], [2.592, 8.003, 5.821], [9.937, 11.258, 8.234], [13.755, 12.301, 0.53], [7.068, 5.289, 0.092], [10.61, 6.423, 10.624], [11.296, 13.473, 10.468], [3.93, 9.076, 13.969], [12.536, 7.729, 1.072], [6.961, 3.164, 11.964], [0.841, 1.94, 0.244], [1.097, 1.659, 6.197], [6.947, 3.066, 4.55]], "Se": [[8.102, 4.015, 9.98], [2.839, 6.793, 2.202], [3.377, 14.054, 1.431], [6.67, 9.484, 8.033], [10.018, 12.834, 3.613], [14.2, 13.472, 2.6], [8.516, 10.663, 14.432], [5.53, 4.957, 12.748], [6.346, 8.442, 1.642], [3.542, 1.869, 13.01], [3.574, 14.261, 7.857], [1.52, 5.88, 5.537], [6.982, 2.068, 6.998], [7.415, 5.286, 5.095], [11.826, 11.096, 1.364], [10.904, 1.587, 8.059], [2.075, 14.265, 5.022], [11.956, 12.358, 7.446], [3.439, 7.217, 7.962], [4.683, 3.375, 9.751], [11.568, 5.6, 0.522], [0.166, 7.203, 14.358], [5.317, 12.288, 10.578], [13.597, 13.179, 11.193], [2.281, 9.289, 12.217], [5.834, 8.794, 12.426], [10.771, 11.099, 10.539], [8.42, 13.076, 8.748], [14.393, 7.096, 9.367], [13.317, 2.744, 1.376], [1.854, 11.147, 9.187], [9.138, 2.602, 3.501], [5.156, 7.352, 10.709], [4.931, 11.271, 14.164], [13.265, 7.051, 3.468], [13.748, 3.911, 7.382], [9.828, 8.194, 2.403], [2.082, 13.183, 12.556], [8.421, 13.499, 2.04], [3.394, 10.951, 3.291], [9.112, 8.257, 10.176], [1.552, 11.227, 6.836], [0.534, 9.193, 6.301], [11.52, 5.635, 4.143], [10.517, 14.165, 12.68], [6.975, 9.983, 3.345], [14.392, 0.318, 7.855], [11.007, 8.452, 13.278], [8.741, 3.98, 13.448], [1.784, 4.148, 0.199], [10.903, 5.676, 8.358], [9.371, 8.178, 6.331], [6.622, 1.469, 0.733], [12.758, 7.634, 10.985], [14.43, 1.905, 12.458], [0.989, 10.659, 0.974], [2.734, 3.212, 3.62], [5.693, 13.886, 4.547], [11.447, 7.691, 7.317]], "Te": [[13.972, 10.859, 10.091], [6.234, 11.886, 6.071], [5.722, 3.657, 1.778], [0.704, 4.996, 10.705], [5.126, 0.341, 9.819], [5.008, 6.221, 3.664], [13.453, 2.827, 5.081], [12.246, 0.585, 2.337], [2.199, 3.615, 8.87], [7.971, 13.969, 12.401], [9.093, 14.113, 5.66]]}}, "structure_relaxed_by_dft": {"cubic_cell_side_angstrom": 14.528, "positions_angstrom": {"As": [[4.897, 12.602, 2.314], [8.57, 8.271, 0.353], [4.023, 13.989, 13.896], [8.937, 1.479, 1.899], [7.788, 11.898, 10.838], [3.037, 4.683, 5.099], [0.68, 5.201, 2.009], [11.01, 10.821, 13.729], [12.704, 1.569, 9.144], [6.278, 4.521, 8.366], [4.791, 9.371, 9.061], [7.97, 7.335, 7.848], [11.998, 14.095, 6.175], [1.68, 0.746, 11.46], [4.296, 0.966, 6.306], [10.248, 5.387, 1.618], [5.304, 10.046, 4.769], [0.49, 9.84, 13.528], [2.652, 8.245, 5.941], [9.972, 11.436, 8.101], [14.052, 12.268, 0.89], [6.558, 5.389, 0.265], [11.369, 6.196, 8.928], [11.43, 13.323, 10.666], [4.093, 9.413, 14.153], [12.515, 7.688, 0.342], [6.567, 3.538, 12.003], [0.512, 1.445, 0.159], [1.307, 1.767, 7.019], [6.625, 3.113, 4.923]], "Se": [[7.794, 4.654, 10.277], [2.062, 7.086, 2.288], [3.161, 14.171, 1.636], [7.013, 9.581, 8.036], [10.071, 12.544, 3.258], [14.062, 13.299, 3.089], [8.77, 10.661, 0.143], [5.03, 5.189, 12.937], [6.517, 8.576, 1.709], [3.307, 2.018, 12.886], [3.674, 14.163, 8.211], [1.392, 6.204, 6.009], [7.482, 2.789, 7.247], [6.496, 5.478, 5.109], [12.19, 10.75, 1.334], [10.982, 1.318, 7.475], [2.18, 0.354, 5.279], [12.232, 12.317, 7.797], [3.681, 7.501, 8.033], [4.645, 3.24, 9.727], [11.938, 5.408, 14.397], [0.137, 7.474, 13.709], [5.406, 12.39, 10.987], [13.646, 12.768, 11.531], [2.565, 9.583, 12.331], [6.011, 9.02, 12.634], [10.745, 10.99, 10.482], [8.502, 13.236, 8.899], [0.466, 7.255, 9.599], [13.343, 2.487, 1.473], [1.941, 11.23, 9.418], [8.863, 2.726, 3.949], [5.223, 7.757, 10.823], [5.11, 11.679, 14.477], [13.451, 6.317, 3.319], [13.571, 3.745, 8.439], [10.056, 7.724, 2.218], [2.109, 13.192, 12.71], [8.26, 13.716, 2.264], [3.5, 11.092, 3.554], [9.792, 7.991, 9.264], [1.576, 11.483, 7.07], [0.616, 9.423, 6.535], [11.637, 4.851, 3.543], [10.61, 13.968, 12.907], [7.124, 10.333, 3.214], [14.435, 0.171, 8.233], [11.064, 8.473, 13.08], [8.3, 4.279, 13.61], [1.953, 3.358, 14.308], [12.4, 6.789, 6.783], [9.025, 7.35, 5.659], [6.731, 1.462, 0.854], [12.824, 7.354, 10.515], [14.15, 1.506, 12.434], [1.249, 10.59, 1.216], [1.627, 3.506, 3.526], [5.77, 14.166, 4.907], [11.04, 8.522, 6.026]], "Te": [[14.194, 10.55, 10.314], [6.264, 12.02, 6.267], [5.528, 3.45, 1.896], [1.438, 5.583, 11.29], [5.183, 0.317, 10.189], [4.389, 6.222, 3.435], [14.091, 3.376, 5.909], [12.176, 0.307, 2.336], [2.101, 3.741, 9.367], [8.058, 13.868, 12.543], [9.523, 13.361, 5.633]]}}, "run_times": ["melt and quench on a learned NEP in LAMMPS, and an anneal on PET-MAD-S 1.6, 6 runs (100 atoms): 790 to 822 s each on 4 vCPUs (Intel Xeon).", "r²SCAN+rVV10 relaxation in VASP, 6 runs (100 atoms): 757 to 1,726 s each on 16 vCPUs (AMD EPYC, Intel Xeon).", "r²SCAN response to a field in VASP, 3 runs (100 atoms): 2,290 to 3,808 s each on 16 vCPUs (AMD EPYC).", "r²SCAN+rVV10 force constants in VASP, 3 runs (100 atoms): 477 to 735 s each on 16 vCPUs (AMD EPYC, Intel Xeon).", "r²SCAN+rVV10 elastic constants in VASP, 6 runs (100 atoms): 897 to 1,566 s each on 16 vCPUs (AMD EPYC).", "HSE06 levels in VASP, 4 runs (100 atoms): 182 to 307 s each on 16 vCPUs (AMD EPYC, Intel Xeon).", "r²SCAN optical spectrum in VASP, 4 runs (100 atoms): 450 to 782 s each on 16 vCPUs (AMD EPYC, Intel Xeon).", "r²SCAN response to a field in VASP, with no result: 142 s on 16 vCPUs (AMD EPYC)."]}